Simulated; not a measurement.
{"formula": "Pu(HPO3)2", "space_group": "P-3m1", "property": "pair of antisites", "of": {"defect": "H and O on each other's sites", "charge": 0}, "method": {"name": "r²SCAN+rVV10 supercell, relaxed in a fixed cell", "program": "dft", "known_error": "It wasn't checked against measurement; in our tests larger cells changed it by up to 0.52 eV, and may change it by more where the two atoms aren't neighbours or leave their sites."}, "notes": ["Only the neutral defect was calculated, though in a crystal with a gap a charged one may cost less.", "The values leave out spin–orbit coupling.", "The remaining notes are on the crystal's structure and ground state.", "A partly filled 5f shell has several states in r²SCAN, and a calculation can end in one that is up to 0.1 eV per atom above the lowest, with another gap and another ranking of the magnetic orders.", "r²SCAN puts the filled 5f levels of plutonium too high and the empty ones too low, so the real gap may be much wider than r²SCAN's, as it was by 1.5 to 2 eV in our tests of three dioxides.", "With spin–orbit coupling a gap in r²SCAN+rVV10 is usually too narrow, so it needn't be nearer the real one than the gap without.", "r²SCAN+rVV10 can choose the wrong magnetic order, or give one to a crystal that really has none."], "caution": "The crystal's structure or ground state is in some doubt; see the notes after the results.", "structure": {"cell": {"a": 5.716, "c": 5.206}, "sites": [["Pu", "1a", 0, 0, 0], ["H", "2d", "1/3", "2/3", 0.5894], ["P", "2d", "1/3", "2/3", 0.321], ["O", "6i", 0.1859, 0.8141, 0.2368]], "relaxed_in": "r²SCAN+rVV10", "starting_structure": "a calculated one, made by putting other elements into a structure from the Materials Project or the Crystallography Open Database and relaxing it with the learned potential PET-OMat"}, "values": {"energy_to_exchange_two_nearby_atoms_eV": null}, "ground_state": {"method": "r²SCAN+rVV10", "program": "dft", "energy_above_hull_meV_per_atom": 88, "magnetic_order": "antiferromagnetic", "kind_of_order_is_decided_in_this_method": false}, "notes_on_the_results": {"notes": ["Its energy isn't settled. Of the 15 atoms over 5.1 Å away, it moves 1 by more than the 0.5 Å that is allowed. The largest such move is H's 0.91 Å, so the supercell may be too small for it, or the crystal unstable. In a supercell of 66 atoms that repeats every 10.0 Å, the calculation gave 1.50 eV for the exchange of H–O (2.98 Å). The swap is set against the supercell relaxed without it, which lies 0.06 eV under the undistorted crystal. A lone swap's energy in this crystal may be very different, so nothing here counts as a value. A learned potential (PET-OMat) finds the crystal itself ready to distort, as DFT does, so DFT started from the undistorted crystal. Other minima weren't looked for, and one may be lower. H–O (2.35 Å) doesn't count, since on relaxing one of the two atoms goes back to its own site. But the exchange of H–O (2.35 Å) then leaves another defect, with an atom of H 1.6 Å from the nearest H site. That takes only about 0.2 eV, on the relaxation's k-points and with no further check, so the crystal may disorder more easily than its swap suggests.", "The remaining notes are on the crystal's structure and ground state.", "The crystal's relaxation moved far from the starting structure.", "The ground state's moments on plutonium are the spins alone, without the orbital moments that spin–orbit coupling brings. The real moments on plutonium, and their order, may be quite different, or they may vanish.", "The magnetic order is undecided, since the lowest states are too close to rank with confidence.", "The gap depends on the order: in r²SCAN+rVV10 and on the same k-points, another state, with a net moment of 4.0 μB per formula unit, has a gap that is 0.30 eV narrower.", "In its magnetic order, a distortion strains the crystal by up to 1.6% and shifts atoms by up to 0.08 Å, which is averaged out in the structure that is given."]}, "run_times": {"this_property": ["The learned potential PET-OMat, relaxations of a supercell with an antisite pair, 2 runs (66 atoms, 2 defect positions): 53 to 60 s each on 16 vCPUs (Intel Xeon).", "r²SCAN+rVV10 relaxation in a fixed cell, with its SCF unconverged, 5 runs (66 atoms, 8 k-points, spin-polarised): 9.6 to 13 min each on 16 vCPUs (Intel Xeon), summing to 53 min.", "r²SCAN+rVV10 relaxation in a fixed cell, 5 runs (66 atoms, 8 k-points, spin-polarised): from 39 min (13 steps) to 95 min (35 steps) on 32 vCPUs (Intel Xeon), summing to 6.0 h.", "r²SCAN+rVV10 relaxation in a fixed cell (66 atoms, 8 k-points, spin-polarised, 9 steps): 29 min on 16 vCPUs (Intel Xeon).", "r²SCAN+rVV10 single point, 5 runs (spin-polarised): from 50 s (22 atoms, 48 k-points) to 17 min (66 atoms, 16 k-points) on 16 vCPUs, summing to 42 min.", "r²SCAN+rVV10 single point (22 atoms, 24 k-points, spin-polarised): 1.8 min on 4 vCPUs (Intel Xeon).", "Together these used 224 vCPU-hours.", "Its runs, timed or not, include those on the perfect crystal."]}}